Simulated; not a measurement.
{"formula": "La3Ni2Ge7", "space_group": "Cmmm", "property": "plasma frequency and Fermi velocity", "method": {"name": "r²SCAN", "program": "The DFT code and BoltzTraP2 26.3.1", "known_error": "In our tests on 28 metals, its plasma frequencies missed the measured ones by 13% in the median and were mostly too high, most of all in the magnets Fe and FeSn, at 1.7 and 2.6 times the measured."}, "notes": ["BoltzTraP2 interpolated the bands from 2760 irreducible k-points. The sums over the Fermi surface are at 300 K, without spin–orbit coupling. The plasma frequency is Drude's, unscreened. All electrons are taken to have one mean free path λ, which isn't calculated. Correlations that make electrons heavier are left out."], "structure": {"cell": {"a": 4.282, "b": 25.874, "c": 4.357}, "sites": [["La", "2a", 0, 0, 0], ["La", "4j", 0, 0.3164, 0.5], ["Ni", "4i", 0, 0.1284, 0], ["Ge", "2c", 0.5, 0, 0.5], ["Ge", "4i", 0, 0.221, 0], ["Ge", "4i", 0, 0.4109, 0], ["Ge", "4j", 0, 0.0889, 0.5]], "relaxed_in": "r²SCAN", "starting_structure": "a calculated one from the Alexandria database"}, "values": {"plasma_frequency_eV": 3.31, "rms_fermi_velocity_1e5_m_per_s": 4.94, "resistivity_times_mean_free_path_1e-16_ohm_m2": 24.5, "lowest_plasma_frequency_eV": 2.23, "highest_plasma_frequency_eV": 4.1, "resistivity_times_mean_free_path_along_best_axis_1e-16_ohm_m2": 16.3, "resistivity_times_mean_free_path_along_worst_axis_1e-16_ohm_m2": 47.2}, "ground_state": {"method": "r²SCAN", "program": "dft", "energy_above_hull_meV_per_atom": 49, "magnetic_order": "none"}, "notes_on_the_results": {"notes": ["The plasma frequency is 4.10 eV along a, 3.33 along c and 2.23 along b, with a root mean square of 3.31. On their own k-mesh, these sums have 0.35 states per eV and atom at the Fermi level.", "The resistivity times λ is 16.3 × 10⁻¹⁶ Ω m² along a, 24.9 along c and 47.2 along b, with a harmonic mean of 24.5."]}, "run_times": {"this_property": ["r²SCAN single point with band energies, 10 runs (12 atoms, 243 k-points): from 14 s (bands at 85 k-points) to 53 s (bands at 1,380 k-points) on 16 vCPUs (AMD EPYC), summing to 5.5 min.", "BoltzTraP2, band interpolation and Boltzmann transport, 5 runs (12 atoms, 6 bands): from 3 s (85 irreducible k-points) to 42 s (2,760 irreducible k-points) on 4 vCPUs (AMD EPYC), summing to 61 s.", "Together these used 92 vCPU-minutes."]}}